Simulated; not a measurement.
{"formula": "TmOs2Si2", "space_group": "I4/mmm", "property": "plasma frequency and Fermi velocity", "method": {"name": "r²SCAN", "program": "Our DFT code and BoltzTraP2 26.3.1", "known_error": "In our tests on 28 metals, its plasma frequencies missed the measured ones by 13% in the median and were mostly too high, most of all in the magnets Fe and FeSn, at 1.7 and 2.6 times the measured."}, "notes": ["BoltzTraP2 interpolated the bands from 264 irreducible k-points. The sums over the Fermi surface are at 300 K, without spin–orbit coupling. The plasma frequency is Drude's, unscreened. All electrons are taken to have one mean free path λ, which isn't calculated. Correlations that make electrons heavier are left out.", "The remaining notes are on the crystal's structure and ground state.", "Tm is calculated as trivalent, with its 4f electrons held in the core, so their moment and levels are left out. Its PAW file is pslibrary's, regenerated with an added f projector that was set by agreement with VASP.", "The ground state's values with spin–orbit coupling are our DFT code's without it, plus the changes that VASP finds in r²SCAN, since our DFT code can't add it with our PAW files that hold 4f electrons in the core."], "values": {"plasma_frequency_eV": 4.78, "rms_fermi_velocity_1e5_m_per_s": 5.28, "resistivity_times_mean_free_path_1e-16_ohm_m2": 11.9, "lowest_plasma_frequency_eV": 4.46, "highest_plasma_frequency_eV": 5.35, "resistivity_times_mean_free_path_along_best_axis_1e-16_ohm_m2": 9.46, "resistivity_times_mean_free_path_along_worst_axis_1e-16_ohm_m2": 13.6}, "structure": {"cell": {"a": 4.149, "c": 9.508}, "sites": [["Tm", "2a", 0, 0, 0], ["Os", "4d", 0, 0.5, 0.25], ["Si", "4e", 0, 0, 0.372]], "relaxed_in": "r²SCAN", "starting_structure": "a calculated one from the Materials Project"}, "ground_state": {"method": "r²SCAN", "program": "our DFT code", "energy_above_hull_meV_per_atom": 0, "magnetic_order_without_4f_moments": "none"}, "notes_on_the_results": {"notes": ["The plasma frequency is 4.46 eV in the ab plane and 5.35 along c, with a root mean square of 4.78. On their own k-mesh, these sums have 0.51 states per eV and atom at the Fermi level.", "The resistivity times λ is 13.6 × 10⁻¹⁶ Ω m² in the ab plane and 9.46 along c, with a harmonic mean of 11.9."]}, "run_times": {"this_property": ["Our DFT code, r²SCAN single point with band energies, 3 runs (5 atoms, 512 k-points): from 9 s (bands at 89 k-points) to 14 s (bands at 320 k-points) on 4 vCPUs (AMD EPYC), summing to 34 s.", "BoltzTraP2, band interpolation and Boltzmann transport, 2 runs (5 atoms, 5 bands): 6 s (89 irreducible k-points) and 7 s (264 irreducible k-points) on 4 vCPUs (AMD EPYC).", "Together these used 3.1 vCPU-minutes."]}}